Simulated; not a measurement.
{"formula": "Rh2Zn5", "space_group": "R-3m", "property": "barrier to an atom's migration", "of": {"atom": "Zn", "mechanism": "vacancy", "path": "the easiest"}, "method": {"name": "r²SCAN in a supercell, on paths from nudged elastic bands in the learned potential PET-MAD", "program": "The DFT code, with UPET 0.3.1 and ASE 3.30 for the paths", "known_error": "For vacancies in eight pure metals in our tests, plain r²SCAN missed measured barriers by 0.12 eV on average."}, "notes": ["The barrier is the least energy, above the lowest form of one isolated vacancy, at which the hops that were found join into an endless path. The energy to make the vacancy, its binding to other defects, and zero-point motion are left out.", "The supercell has 112 atoms and repeats every 11.6 Å, with the crystal's lattice held. The vacancy is neutral, since the crystal is a metal.", "The potential's own figures, the neighbours at the saddle and the size corrections come from structures that the learned potential PET-MAD relaxed and DFT didn't. The potential was trained on r²SCAN.", "For the vacancy and the saddle, DFT's energy is that of a structure which the potential relaxed and DFT didn't, since DFT's forces on it were already small. Only hops between Zn's own sites were tried, though in an alloy a path through another element's may be lower.", "Each energy has its own size correction, for the strain between the defect and its periodic copies, which the potential finds in a cell of 224 atoms.", "An element's sites are numbered in the order in which the structure lists them.", "The search follows a limited number of forms and hops, and can miss a lower path.", "Fixed settings of the search for hops, unless a run says otherwise: BFGS relaxes the defect's forms to 0.015 eV/Å or for 150 steps, whichever comes first. Each hop is first relaxed halfway along, in up to 5 of the roomiest ways past the atoms in between. Only hops that may bear on a barrier, and a few more, get a band, by one of those ways. Another way gets one only if its middle lies below that band's top, so a lower way can be missed. A band starts with 5 to 9 images between its ends, and has springs of 1 eV/Å² and the improved tangent. FIRE moves it to 0.3 eV/Å or for 25 steps, and then, with its top image climbing and looser limits for the others, to 0.04 eV/Å or for 80 steps. A band that passes a resting place is split there. A top image that hasn't settled is then moved on its own, by BFGS. A hop is given up if its ends relax to other places, if over 0.12 eV/Å is left on its top image, or if an atom jumps over 2.2 Å between images. In a larger cell BFGS relaxes each form and saddle to 0.01 eV/Å or for 110 steps, with a saddle kept from moving along its unstable mode, or along its band if none is found. It counts as lost there if its fastest atom's distance to one of its 4 nearest neighbours changes by over 0.3 Å. Any band still running 120 minutes into the search is stopped, and so is any relaxation at 180 minutes.", "Fixed settings of the denser bands in PET-MAD: up to 12 hops that still have no saddle, and may decide the easiest path or the barrier that was asked for, get such bands from two starts, and keep the lower. Those have 7 to 35 images between their ends, whatever number the run has set, and springs of 5 eV/Å². FIRE moves them whole for up to 250 steps, and only then do their top images climb, by BFGS. They are given up 220 minutes into the search, and in this potential the search's other two limits on time are 180 minutes longer than usual.", "Fixed settings of DFT's correction of a hop: it takes up to 10 quasi-Newton steps, which start from the potential's force constants and move no atom over 0.2 Å. They end once the next is predicted to change the energy by under 0.02 eV, or 0.06 after the last that is allowed, and that change is added. A saddle whose first forces reach 0.15 eV/Å (rms) is also tested by a step off it, if any step is left."], "values": {"barrier_eV": 0.01, "path_crosses_the_crystal": "in the ab plane", "hops_calculated_in_DFT": [{"between": "Zn2 and Zn2", "length_Å": 2.65, "saddle_above_the_lowest_form_eV": 0.01}], "energy_above_the_lowest_form_eV": {"Zn2": 0.0, "Zn3": 0.17}, "neighbours_of_the_moving_atom": {"at_the_limiting_saddle": "2 Rh at 2.51 Å and 4 Zn at 2.58 Å", "nearest_other_atom_there": "Zn at 3.08 Å", "nearest_Rh_there_had_they_not_moved": "2.42 Å", "nearest_Rh_when_it_is_on_its_lattice_site": "4 at 2.61 to 2.89 Å"}, "size_correction_in_the_barrier_eV": -0.02, "by_the_learned_potential_alone": {"barrier_eV": 0.12, "energies_along_the_limiting_hop_without_size_correction_eV": [0.0, 0.06, 0.13, 0.14, 0.13, 0.07, 0.0], "limiting_hop_bows_by_Å": 0.0}}, "structure": {"cell": {"a": 4.21, "c": 18.726}, "sites": [["Rh", "6c", 0, 0, 0.2783], ["Zn", "3a", 0, 0, 0], ["Zn", "6c", 0, 0, 0.1387], ["Zn", "6c", 0, 0, 0.4184]], "relaxed_in": "r²SCAN", "starting_structure": "a calculated one from the Alexandria database"}, "ground_state": {"method": "r²SCAN", "program": "dft", "energy_above_hull_meV_per_atom": 49, "magnetic_order": "none"}, "notes_on_the_results": {"notes": ["As the potential relaxes it, without DFT, the vacancy is lowest at Zn2. It is 0.12 eV higher at Zn3; 0.39 eV higher when split, with one Zn between two empty sites, Zn3 and Zn3, that lie 3.05 Å apart (that Zn has 6 Zn at 2.62 Å and 6 Rh at 2.68 Å); and 0.60 eV higher at Zn1.", "On the potential's vacancy and saddle, r²SCAN found forces of 0.03 eV/Å (rms), for which the change from relaxing, under 0.02 eV, was only estimated.", "Of 8 candidate hops, the potential has a finished band for 5. With no correction for the cell's size, it has the limiting hop's top at 0.14 eV. The lowest hops that this calculation left to the potential are one from Zn2 to Zn3, of 2.63 Å, with its top at 0.34 eV; one from Zn3 to the split form on Zn3/Zn3, of 1.53 Å along c, at 0.42 eV; one from Zn2 to Zn1, of 2.60 Å along c, at 0.74 eV. Those with no finished band include one from the split form on Zn3/Zn3 to Zn1, in which 2 atoms move, by 2.91 and 1.53 Å, whose roughly relaxed middle lies at 1.25 eV.", "Joining hops into one network in all three directions takes 0.74 eV, by a calculation that rests partly on structures which only the potential relaxed.", "In the supercell the potential has 0.14 eV for the saddle that limits its own easiest path, and on the same structures, with no atom moved, a second potential, PET-OMat, has 0.08 eV.", "The remaining notes are on the crystal's structure and ground state.", "The crystal's relaxation began in space group C2/c with 14 atoms in the primitive cell, and ended within 0.03 Å of the higher symmetry of space group R-3m.", "The crystal lies 49 meV per atom above another structure of this formula, one built by analogy with a form of Rh₂Cd₅, in space group Pbam."]}, "run_times": {"this_property": ["The learned potential PET-MAD, relaxations and nudged elastic bands for a vacancy's hops, then single points of the smaller cell in PET-OMat (111 atoms, at least 5 paths, minima and saddles relaxed again with 223 atoms): 6.3 min on 16 vCPUs (AMD EPYC).", "The learned potential PET-MAD, finite-difference Hessian to precondition DFT's steps, 3 runs (111 atoms): 1.8 to 2.1 min each on 4 vCPUs (AMD EPYC), summing to 5.8 min.", "r²SCAN single point, 4 runs (111 atoms, 54 k-points): 97 s to 5.8 min each on 16 vCPUs, summing to 15 min.", "Together these used 6.1 vCPU-hours."]}}